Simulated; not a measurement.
{"formula": "Mg2FePtO6", "space_group": "R3", "property": "lattice thermal conductivity", "of": {"temperature_K": 600}, "method": {"name": "the phonons' Boltzmann equation with three-phonon, four-phonon and isotope scattering but none by electrons or spins, and wave-like tunnelling between branches, on forces from r²SCAN+U", "program": "The DFT code, phono3py 4.13 and FourPhonon 1.3, with our own scripts for the force constants", "known_error": "In our test on six metals, against the lattice's part in published calculations that have the electrons' scattering, three came within 15% and three were about 2 to 4 times too high, and four carbides and nitrides that we checked for their high values were 4 to 9 times too high."}, "notes": ["The crystal is taken as perfectly ordered, and any mixing of its elements on one kind of site, as in a solid solution, would usually lower the conductivity, and greatly if their masses differ widely.", "The conductivity is a mean over directions, for the perfect lattice as it is at 0 K, whether or not that survives to this temperature.", "The force constants were fitted to the forces in 142 randomly displaced supercells, without the long-range forces of Born charges, which need a gap.", "The forces are those of the ferromagnetic state that was calculated, at 0 K. Heat that the spins carry is left out, and so is their scattering of phonons. That scattering would lower the lattice's part, above all where the spins are disordered.", "The strongest bonds set the cubic forces' share, which says little of a loosely held atom.", "The carriers' medians are weighted by the heat that each mode carries, and that of the free path needn't be the product of the other two. These medians follow whichever modes still carry the heat, so more scattering can raise them.", "Branches are counted from the lowest at each wavevector.", "The phonons' mesh has 1,089 wavevectors, and a listed mode's share of the heat is that of all its equivalent wavevectors together. The modes nearest Γ also stand for the longer waves that the mesh misses, so their shares, and those of the lowest frequencies, depend on the mesh.", "Tunnelling between branches is in the conductivity, and is left out of the shares of the heat and of the medians.", "An element's sites are numbered in the order in which the structure lists them.", "The heat capacity and the diffusivity too are the vibrations' alone.", "The supercells' electrons are smeared by 0.2 eV, which weakens any anomaly that comes from the Fermi surface.", "Wavevectors q are in the reciprocal axes of the conventional cell.", "The values leave out spin–orbit coupling.", "The remaining notes are on the crystal's structure and ground state.", "r²SCAN+U can choose the wrong magnetic order, or give one to a crystal that really has none."], "caution": "Some of these results are doubtful; see the notes after them.", "values": {"conductivity_W_per_m_K": 4.2, "conductivity_by_axis_W_per_m_K": {"a": 4.3, "b": 4.3, "c": 3.9}, "isotopically_pure_conductivity_W_per_m_K": 4.2, "conductivity_in_100_nm_grains_W_per_m_K": 3.1, "conductivity_by_axis_within_one_100_nm_grain_W_per_m_K": {"a": 3.3, "b": 3.3, "c": 2.8}, "frequency_below_which_heat_is_carried_in_100_nm_grains_cm-1": {"50%": 86, "90%": 213}, "percent_of_heat_by_the_lowest_three_branches_in_100_nm_grains": 86, "lattice_thermal_diffusivity_mm2_per_s": 1.1, "isochoric_heat_capacity_MJ_per_m3_K": 3.67, "heat_carriers": {"median_free_path_nm": 23, "median_speed_km_per_s": 3.4, "median_lifetime_ps": 6.2, "percent_of_heat_capacity_that_carries_half_the_heat": 0.54}, "frequency_below_which_heat_is_carried_cm-1": {"50%": 70, "90%": 162}, "percent_of_heat_by_frequency_cm-1": {"0 to 25": 3, "25 to 50": 30, "50 to 75": 21, "75 to 100": 19, "100 to 125": 13, "125 to 150": 4, "150 to 175": 1, "175 to 200": 1, "200 to 225": 2, "225 to 250": 2, "over 250": 5}, "percent_of_heat_by_branch": {"1": 21, "2": 37, "3": 32, "4": 1, "5": 2, "6": 1, "7 to 30": 7}, "modes_that_carry_the_most_heat": [{"branch": 3, "at": "q = (1/11, 0, 0)", "equivalent_wavevectors": 6, "frequency_cm-1": 46, "speed_km_per_s": 6.6, "lifetime_ps": 21, "percent_of_heat": 8.6}, {"branch": 3, "at": "q = (0, 0, 1/3)", "equivalent_wavevectors": 2, "frequency_cm-1": 49, "speed_km_per_s": 5.9, "lifetime_ps": 27, "percent_of_heat": 4.1}, {"branch": 2, "at": "q = (1/11, 0, 1/3)", "equivalent_wavevectors": 6, "frequency_cm-1": 38, "speed_km_per_s": 3.5, "lifetime_ps": 35, "percent_of_heat": 4.0}, {"branch": 2, "at": "q = (1/11, 0, 0)", "equivalent_wavevectors": 6, "frequency_cm-1": 26, "speed_km_per_s": 3.7, "lifetime_ps": 28, "percent_of_heat": 3.7}, {"branch": 1, "at": "q = (0, 1/11, 1/3)", "equivalent_wavevectors": 6, "frequency_cm-1": 37, "speed_km_per_s": 3.5, "lifetime_ps": 26, "percent_of_heat": 3.1}, {"branch": 1, "at": "q = (1/11, 0, 0)", "equivalent_wavevectors": 6, "frequency_cm-1": 24, "speed_km_per_s": 3.5, "lifetime_ps": 22, "percent_of_heat": 2.5}, {"branch": 3, "at": "q = (1/11, 0, 1/3)", "equivalent_wavevectors": 6, "frequency_cm-1": 67, "speed_km_per_s": 5.9, "lifetime_ps": 6.5, "percent_of_heat": 2.2}, {"branch": 3, "at": "q = (1/11, 1/11, 0)", "equivalent_wavevectors": 6, "frequency_cm-1": 79, "speed_km_per_s": 6.2, "lifetime_ps": 7.2, "percent_of_heat": 2.1}], "heat_capacity_weighted_anharmonic_linewidth_percent_of_frequency": 3.6, "cubic_forces_at_classical_thermal_displacements_percent_of_harmonic": 21, "four_phonon_percent_of_heat_carrying_phonons_scattering": 9, "tunnelling_percent_of_conductivity": 10}, "structure": {"cell": {"a": 5.125, "c": 13.794}, "sites": [["Mg", "3a", 0, 0, 0], ["Mg", "3a", 0, 0, 0.2838], ["Fe", "3a", 0, 0, 0.488], ["Pt", "3a", 0, 0, 0.7968], ["O", "9b", 0.0207, 0.6503, 0.0579], ["O", "9b", 0.0319, 0.3575, 0.5527]], "relaxed_in": "r²SCAN+U (U = 2.5 eV on Fe)", "starting_structure": "a calculated one, made by putting other elements into a structure from the Materials Project or the Crystallography Open Database and relaxing it with the learned potential PET-OMat"}, "ground_state": {"method": "r²SCAN+U", "program": "dft", "energy_above_hull_meV_per_atom": 59, "magnetic_order": "ferromagnetic"}, "notes_on_the_results": {"notes": ["Its phonons live so long that scattering by electrons, which is left out, may well dominate. So the conductivity may be several times too high, and fall too fast with temperature.", "In r²SCAN+U the crystal has no gap, or one of under 0.1 eV. Heat that electrons carry, which is most of a good metal's, is left out, and so is their scattering of phonons. In our test, InAs, InSb and black phosphorus, whose calculated gaps are under 0.1 eV, came within 13% of their measured conductivities. Cu, TiC and θ-TaN came within 15% of the lattice's part in published calculations that have that scattering, but W was 4 times as high. Al was about 2 to 3.5 times as high as published even without it. TiN, HfN, TaC and NbC, which were checked for their high values, were 4 to 9 times as high as published lattice parts.", "The conductivity would be 9% higher without four-phonon scattering, and unchanged in the relaxation-time approximation.", "Our own correction for the longest sound waves, which phono3py's mesh samples poorly, gives 13% of the conductivity.", "The grains' walls are taken to scatter every phonon. The conductivity in grains includes 0.42 W/(m K) of tunnelling, which was calculated again with the walls' scattering added to the modes' widths. The values by axis within one grain include tunnelling.", "Tunnelling isn't calculated again for the mean values without four-phonon scattering and with one isotope of each element, but is held at 0.42 W/(m K).", "By the fitted force constants, the lowest optical mode at Γ is 188 cm⁻¹, moving the atoms mostly along c, with 60% of its kinetic energy on Fe and 26% on Pt; and the lowest mode of the waves that double the cell, at q = (0, 0, 3/2), is 95 cm⁻¹, moving the atoms mostly perpendicular to c, with 60% of its kinetic energy on Pt, 19% on O (10% on O2) and 18% on Fe. A mode can be low because its atoms are heavy, so these shares needn't show which atom is held most loosely.", "A separate calculation of its harmonic spectrum, by frozen waves, found no imaginary mode at its own wavevectors.", "The remaining notes are on the crystal's structure and ground state.", "The Fe ions lie on a symmetry axis and, by a rough count from the net moment, may have their d level partly filled. Uniform strains that split it led to no clearly lower state, but no run started from a Jahn–Teller distortion that alternates from ion to ion. So r²SCAN+U could have missed a gap that needs such a distortion, or an order of the orbitals or charges.", "The crystal comes out as a metal with its U, which suits insulators: a U favours moments, and an order of charges or orbitals that would open a gap can be missed."]}, "run_times": {"this_property": ["Drawing of randomly displaced supercells: 2 s on 4 vCPUs (AMD EPYC).", "r²SCAN+U single point, 146 runs (spin-polarised): from 21 s (30 atoms, 50 k-points) to 1.8 min (50 atoms, 98 k-points) on 16 vCPUs (AMD EPYC), summing to 1.7 h.", "phono3py and FourPhonon, phonon Boltzmann transport with three-phonon scattering and randomly sampled four-phonon processes, after a fit of force constants to given forces (10 atoms, 1,089 three-phonon q-points): 4.8 min on 16 vCPUs (AMD EPYC).", "Together these used 28 vCPU-hours."]}}